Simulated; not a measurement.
{"series": "Capture at the (+2/+1) level of H_i in bixbyite In₂O₃, alone and with a neighbouring defect", "what_changes": "the neighbour", "about": "These values are gathered from the members' own records, and the series may have further members that aren't given here. A pair of members is compared in the methods that have both. The methods disagree on it if two put it in opposite orders, each by more than any stated margin, and it's otherwise too close to tell if one is within that margin. Signs are counted likewise. A percentage is null where the mean size is within the margin. Agreement between methods doesn't show that they're right.", "quantities": [{"quantity": "the level above the valence band, in eV", "methods_and_checks": ["DFT, in supercells of 120 to 224 sites, with the screened hybrid HSE06, r²SCAN with 1/ε∞ of exact exchange (DD-r²SCAN), the middle-range hybrid HISS and plain r²SCAN. Each has its own band edges and its own curves, along the line between the two charges' minima. A small v is a vacancy. HSE06's levels passed their lab check, missing 55 measured ones, mostly in Si, Ge and GaN, by 0.13 eV on average (10% of the gap), while HISS's and r²SCAN's failed it. HSE06's differences within a host missed by 0.14 eV, nearly their own mean size, its only three in oxides were about 0.4 eV too shallow, and no gate oxide or silicon nitride was checked."], "members": [{"member": "v_In–H_i", "note": "It lies on site 2 of In's 2 kinds (6 O at a mean 2.19 Å in the crystal). It's outside the gap in r²SCAN.", "HSE06": 0.56, "DD-r²SCAN": 1.13, "HISS": 1.1, "r²SCAN": -0.06}, {"member": "C_O–H_i", "note": "+2 is never the stable charge. Its own record has further notes. In C_O–H_i(+2), C has left its site. In C_O–H_i(+1), C has left its site.", "HSE06": 2.12, "DD-r²SCAN": 2.68, "HISS": 2.65, "r²SCAN": 1.45}], "agreement": {"margin": 0.03, "all methods": {"on_each_member's_sign": {"agree": 1, "disagree": 1}, "on_each_pair's_order": {"agree": 1, "disagree": 0}}, "DD-r²SCAN against HSE06": {"on_each_member's_sign": {"agree": 2, "disagree": 0}, "on_each_pair's_order": {"agree": 1, "disagree": 0}, "mean_difference": 0.565, "mean_absolute_difference_as_percent_of_the_mean_size": 42.2, "mean_absolute_difference_in_changes_between_members_as_percent_of_their_mean_size": 0.6}, "HISS against HSE06": {"on_each_member's_sign": {"agree": 2, "disagree": 0}, "on_each_pair's_order": {"agree": 1, "disagree": 0}, "mean_difference": 0.535, "mean_absolute_difference_as_percent_of_the_mean_size": 39.9, "mean_absolute_difference_in_changes_between_members_as_percent_of_their_mean_size": 0.6}, "r²SCAN against HSE06": {"on_each_member's_sign": {"agree": 1, "disagree": 1}, "on_each_pair's_order": {"agree": 1, "disagree": 0}, "mean_difference": -0.645, "mean_absolute_difference_as_percent_of_the_mean_size": 48.1, "mean_absolute_difference_in_changes_between_members_as_percent_of_their_mean_size": 3.2}}}, {"quantity": "the mean of the two charges' relaxation energies, in eV", "methods_and_checks": ["DFT, in supercells of 120 to 224 sites, with the screened hybrid HSE06, r²SCAN with 1/ε∞ of exact exchange (DD-r²SCAN), the middle-range hybrid HISS and plain r²SCAN. Each has its own band edges and its own curves, along the line between the two charges' minima. A small v is a vacancy. These missed their lab check: 20 in HSE06, mostly in GaN, were too large by 0.17 eV on average (53% of their mean), as an offset and not a factor, though changes within a host were good to 28%."], "members": [{"member": "v_In–H_i", "note": "It lies on site 2 of In's 2 kinds (6 O at a mean 2.19 Å in the crystal). r²SCAN's rests on an extended curve.", "HSE06": 0.99, "DD-r²SCAN": 1.11, "HISS": 1.22, "r²SCAN": 0.6}, {"member": "C_O–H_i", "note": "+2 is never the stable charge. Its own record has further notes. In C_O–H_i(+2), C has left its site. In C_O–H_i(+1), C has left its site. r²SCAN's rests on an extended curve.", "HSE06": 0.98, "DD-r²SCAN": 1.08, "HISS": 1.15}]}, {"quantity": "the classical barrier to capturing an electron, in eV, where the level is in the gap and the curves give one under 2.5", "methods_and_checks": ["DFT, in supercells of 120 to 224 sites, with the screened hybrid HSE06, r²SCAN with 1/ε∞ of exact exchange (DD-r²SCAN), the middle-range hybrid HISS and plain r²SCAN. Each has its own band edges and its own curves, along the line between the two charges' minima. A small v is a vacancy. These missed their lab check: half of 16 in HSE06 were 0.12 to 2.3 eV where the measured activation energy is under 0.09, so a high one doesn't show that the real capture is slow."], "members": [{"member": "v_In–H_i", "note": "It lies on site 2 of In's 2 kinds (6 O at a mean 2.19 Å in the crystal). HSE06's rests on an extended curve."}, {"member": "C_O–H_i", "note": "+2 is never the stable charge. Its own record has further notes. In C_O–H_i(+2), C has left its site. In C_O–H_i(+1), C has left its site.", "HSE06": 0.07, "DD-r²SCAN": 0.02, "HISS": 0.02}]}, {"quantity": "the classical barrier to capturing a hole, in eV, where the level is in the gap and the curves give one under 2.5", "methods_and_checks": ["DFT, in supercells of 120 to 224 sites, with the screened hybrid HSE06, r²SCAN with 1/ε∞ of exact exchange (DD-r²SCAN), the middle-range hybrid HISS and plain r²SCAN. Each has its own band edges and its own curves, along the line between the two charges' minima. A small v is a vacancy. These missed their lab check: half of 16 in HSE06 were 0.12 to 2.3 eV where the measured activation energy is under 0.09, so a high one doesn't show that the real capture is slow."], "members": [{"member": "v_In–H_i", "note": "It lies on site 2 of In's 2 kinds (6 O at a mean 2.19 Å in the crystal). DD-r²SCAN's rests on an extended curve.", "HSE06": 0.04, "DD-r²SCAN": 0.0, "HISS": 0.0}, {"member": "C_O–H_i", "note": "+2 is never the stable charge. Its own record has further notes. In C_O–H_i(+2), C has left its site. In C_O–H_i(+1), C has left its site."}]}]}